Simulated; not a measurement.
{"formula": "Ba4Sn2F", "space_group": "I4/mmm", "property": "Bader charges", "method": {"name": "r²SCAN, with Bader's analysis of the density", "program": "our DFT code", "known_error": "In our tests on over 100 crystals, our DFT code's and VASP's mean charges of an element differed by 0.01 e in the median, and by about 0.3 e at most, in perchlorates, where our DFT code's match a calculation with all the electrons."}, "notes": ["A Bader charge is not an oxidation state: in a salt it's usually smaller, and in an alloy it also counts how the atoms share the space.", "Our own script averages the atoms' charges, and gives any maximum of the density on a bond between two like atoms of a non-metal or metalloid to those atoms.", "Electrons between the atoms, as in an electride, count as an atom's unless the density has a maximum there.", "The values leave out spin–orbit coupling."], "values": {"mean_charges_e": {"Ba": 1.22, "Sn": -2.0, "F": -0.89}, "mean_basin_volumes_Å3": {"Ba": 32.2, "Sn": 62.9, "F": 15.6}}, "structure": {"cell": {"a": 5.35, "c": 18.894}, "sites": [["Ba", "4c", 0, 0.5, 0], ["Ba", "4e", 0, 0, 0.1824], ["Sn", "4e", 0, 0, 0.3694], ["F", "2a", 0, 0, 0]], "relaxed_in": "r²SCAN", "starting_structure": "a calculated one from the Alexandria database"}, "ground_state": {"method": "r²SCAN", "program": "our DFT code", "energy_above_hull_meV_per_atom": 83, "magnetic_order": "none"}, "run_times": {"this_property": ["Our DFT code, r²SCAN single point with Bader charges (7 atoms, 392 k-points): 18 s on 4 vCPUs (AMD EPYC)."]}}